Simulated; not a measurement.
{"formula": "Na4AgF5", "space_group": "Immm", "property": "point defect", "of": {"defect": "F vacancy", "site": ["F", "4j", 0.5, 0, 0.1116]}, "method": {"name": "DD-RSH-CAM supercell at one k-point, with the atoms held where r²SCAN left them after a search in PBEsol, and corrected for its size", "program": "VASP 6.6.1, with our DFT code for the band gap and the permittivities, and pydefect 0.10.1 for the correction", "known_error": "Seven anion vacancies' levels were 0.2 eV from measured ones on average."}, "notes": ["In our tests on seven alkali halides, DD-RSH-CAM's gap was within 0.45 eV of the measured one in five, and 0.8 and 1.3 eV too wide in the two fluorides. So this gap may be too wide, and levels may lie nearer one edge or both than is given.", "The remaining notes are on the crystal's structure and ground state.", "r²SCAN puts Cu's and Ag's filled d levels too high, so such a compound's gap is typically 1 to 2 eV too narrow, and can close."], "caution": "Some of these results are doubtful; see the notes after them.", "structure": {"cell": {"a": 3.266, "b": 4.675, "c": 16.746}, "sites": [["Na", "4i", 0, 0, 0.2043], ["Na", "4i", 0, 0, 0.3977], ["Ag", "2a", 0, 0, 0], ["F", "2d", 0.5, 0, 0.5], ["F", "4j", 0.5, 0, 0.1116], ["F", "4j", 0.5, 0, 0.3012]], "relaxed_in": "r²SCAN", "starting_structure": "a calculated one, made by putting other elements into a structure from the Materials Project or the Crystallography Open Database and relaxing it with the learned potential PET-OMat"}, "values": {"host_band_gap_eV": 7.69, "stable_charges": [1, 0, -1], "further_charges_may_be_stable": true, "transition_levels": [{"charges": "+1/0", "above_valence_band_eV": 5.09, "below_conduction_band_eV": 2.6}, {"charges": "0/-1", "above_valence_band_eV": 5.74, "below_conduction_band_eV": 1.95}]}, "ground_state": {"method": "r²SCAN", "program": "our DFT code", "energy_above_hull_meV_per_atom": 15, "magnetic_order": "none"}, "notes_on_the_results": {"notes": ["Charges from +1 to −1 were calculated, in a supercell of 60 atoms whose images lie 9.8 Å apart. There, at one mean-value k-point, away from Γ, VASP relaxed eight defect structures with PBEsol, and then, with r²SCAN, the best at each charge that the defect held. A relaxation stops, often at its first step in the second functional, once it is predicted to gain under 4 meV more in the first or 8 meV in the second, and that gain is counted. One that runs out of steps may have up to 50 meV left. The size correction (after Kumagai and Oba) uses a static permittivity of 5.4 to 6.7 by axis. Of three sites it is on the one that is lowest at a charge of +1, by 0.20 and 0.45 eV in PBEsol. Its other charges were started only there, and on another site its levels may differ.", "VASP then ran DD-RSH-CAM on three of the defect's structures and on the perfect cell, with the atoms held. Those are the states that were stable in r²SCAN or might become so, and the hybrid hasn't tested any other charge. The valence-band top is the perfect cell's highest level, moved by r²SCAN's step from its k-point to the true top, and the gap of 7.7 eV is DD-RSH-CAM's by our DFT code. DD-RSH-CAM's share of exact exchange falls from 100% at short range to 46% at long range, which is the inverse of the crystal's electronic permittivity, and is half way between at 0.3 Å.", "As the Fermi level rises through the gap, the defect's charge seems to go from +1 to 0, then −1. (+1/0) lies 5.09 eV above the valence-band top and 2.60 eV below the conduction-band bottom. (0/−1) lies 5.74 eV above the valence-band top and 1.95 eV below the conduction-band bottom.", "Counting from the valence-band top, the study from r²SCAN's energies, in HSE06's gap of 3.7 eV, has (+1/0) at 2.23 eV; (0/−1) at 2.70 eV. That puts (+1/0) 1.45 eV and (0/−1) 0.98 eV below HSE06's conduction-band bottom.", "At a charge of +1, its 4 nearest Na (at first 2.25 to 2.34 Å away) move about 0.15 Å outwards, and its 2 nearest Ag (at first 2.48 Å away) move about 0.05 Å inwards. At a charge of 0, with one unpaired electron and 69% of the atoms' spin on two Ag, its 4 nearest Na (at first 2.25 to 2.34 Å away) move about 0.1 Å outwards, and its 2 nearest Ag (at first 2.48 Å away) move about 0.4 Å inwards. At a charge of −1, its 4 nearest Na (at first 2.25 to 2.34 Å away) move about 0.1 Å outwards, and its 2 nearest Ag (at first 2.48 Å away) move about 0.65 Å inwards.", "The study in r²SCAN has these doubts, which the hybrid hasn't tested. A separate search, for the crystal's doping limits, found this defect lower, with a formation energy at the valence-band top of 5.32 eV at a charge of −1, though perhaps on another site. So a stable charge or a level may be missing or wrong here."]}, "run_times": {"this_property": ["Our DFT code, r²SCAN DFPT permittivity and Born charges with their ground state (10 atoms, 80 k-points, further k-points of its own for the field's response): 8 s on 16 vCPUs (AMD EPYC).", "Our DFT code, RPA@r²SCAN dielectric matrix at one q-point with its ground state (10 atoms, 9 k-points, 1,148 empty bands, 150 eV screening cutoff): 31 s on 16 vCPUs (Intel Xeon).", "Our DFT code, DD-RSH-CAM single point (10 atoms, 100 k-points): 47 s on 16 vCPUs (Intel Xeon).", "Our DFT code, DD-RSH-CAM's screened stand-in single point with band energies (10 atoms, 100 k-points, bands at 1 k-point): 50 s on 16 vCPUs (Intel Xeon).", "Our DFT code, r²SCAN single point (10 atoms, 80 k-points): 6 s on 4 vCPUs (Intel Xeon).", "Our DFT code, HSE06 single point with band energies (10 atoms, 100 k-points, bands at 1 k-point): 17 s on 16 vCPUs (AMD EPYC).", "Our DFT code, r²SCAN single point with band energies (10 atoms, 200 k-points, bands at 4 k-points): 12 s on 4 vCPUs (Intel Xeon).", "Our DFT code, r²SCAN DFPT Γ-point phonons, permittivity and Born charges with their ground state (10 atoms, 80 k-points, further k-points of its own for the field's response): 33 s on 16 vCPUs (Intel Xeon).", "pydefect, finite-size charge corrections, 9 runs: 2 to 3 s each on 4 vCPUs, summing to 19 s.", "Its runs, timed or not, include those on the perfect crystal, and the semilocal search for the defect's structures."]}}